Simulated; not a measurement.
{"material": "amorphous Al₄₂Zr₂₆Si₂₅Ti₇ oxide", "family": "optical oxide films and glasses", "design": {"base": "Al", "second": "Si", "second_percent": 25, "third": "Ti", "third_percent": 7, "fourth": "Zr", "fourth_percent": 26}, "nominal_atomic_percent": {"Al": 15.05, "O": 64.16, "Si": 8.96, "Ti": 2.51, "Zr": 9.32}, "method": "One cell of this glass, which learned potentials quenched from the melt and DFT then relaxed. One cell's values scatter about the glass's. Springs kept the hot anions from pairing. So fast a quench leaves more disorder than a real glass has, and the composition may really crystallise or unmix. VASP then calculated the cells in r²SCAN+rVV10 at one k-point, without spin. A cell counts as relaxed if no force is over 0.15 eV/Å. A learned potential proposes how the ions follow a strain or a field, and directions in which it slides are pinned. That can leave one cell's modulus a fifth too high. The moduli are Voigt's averages, an upper bound. Neighbours are counted within 1.32 times the cation's usual distance to its three nearest anions, and their means are over the cations. The mean bond length averages each kind of bond's median. The formation energy is from the elements' crystals and molecules, whose runs had their own cutoff and k-meshes, with no correction. The electrons' responses are plain r²SCAN's. The spectrum is of independent electrons on a finer mesh, with the empty bands raised by HSE06's shift. Tauc's line is fitted where α is 30,000 to 200,000 per cm, and no gap is given where it ends well below the cells' lowest transitions. The index is at 633 nm, from ε∞ in a finite field, with that spectrum's dispersion.", "check_against_measurements": {"summary": "Against measurements on dense films and bulk glasses of oxides and oxynitrides, this method's mean error, and its root-mean-square error in a change, were: density 1% low and 5% (45 cases); Young's modulus 18% low and 21% (29 cases); index 1% high and 3% (34 cases); dielectric constant κ 3% low and 37% (76 cases); Tauc gap 13% low and 23% (31 cases, and 1 with no value). Over amorphous materials of all sorts, they were 1% high and 2% for 50 bond lengths, and 1% high and 13% for 53 coordination numbers. No formation energy or thermal conductivity was compared.", "properties": {"density": {"bar": "met", "least_change_taken_as_resolved": "12%"}, "Young's modulus": {"bar": "missed, with an error in a change of 21% (23% among films), against a bar of 11% and 64% for predicting no change", "least_change_taken_as_resolved": "26%"}, "refractive index": {"bar": "missed, with an error in a change of 4.1% among films, against a bar of 3.5% and 19% for predicting no change", "least_change_taken_as_resolved": "7%"}, "dielectric constant κ": {"bar": "missed, with an error in a change of 37% (45% among films), against a bar of 15% and 90% for predicting no change", "least_change_taken_as_resolved": "57%"}, "Tauc gap": {"bar": "missed, with an error in a change of 23%, against a bar of 9% and 39% for predicting no change", "least_change_taken_as_resolved": "26%"}, "mean bond length": {"bar": "missed, with an error in a change of 2.7% among films, against a bar of 2% and 22% for predicting no change", "least_change_taken_as_resolved": "4%"}, "mean coordination number": {"bar": "missed, with an error in a change of 13% (15% among films), against a bar of 10% and 69% for predicting no change", "least_change_taken_as_resolved": "17%"}}}, "atoms_in_the_cell": {"Al": 16, "O": 66, "Si": 9, "Ti": 2, "Zr": 10}, "density_g_per_cm3": 3.65, "youngs_modulus_gpa": 105.447, "mean_coordination": 4.811, "mean_bond_length_angstrom": 1.874, "formation_energy_ev_per_atom": -3.27, "static_dielectric_constant": 10.403, "refractive_index": 1.81, "tauc_gap_ev": 4.9, "bulk_modulus_gpa": 83.271, "shear_modulus_gpa": 40.904, "electronic_dielectric_constant": 3.199, "hse06_gap_between_levels_at_gamma_ev": 4.412, "failures": [], "structure_from_the_learned_potential": {"cubic_cell_side_angstrom": 10.774, "positions_angstrom": {"Al": [[6.833, 5.302, 2.049], [0.894, 10.044, 0.725], [7.731, 10.064, 7.463], [8.586, 5.028, 9.519], [0.216, 9.455, 8.061], [7.31, 9.313, 4.448], [7.824, 6.268, 4.869], [2.937, 4.844, 6.493], [6.804, 4.867, 7.537], [6.045, 0.53, 2.036], [2.263, 9.44, 3.15], [5.304, 5.365, 4.677], [3.373, 3.323, 9.224], [9.915, 10.297, 5.404], [9.177, 10.098, 10.131], [10.698, 7.519, 2.489]], "O": [[2.681, 6.454, 7.154], [1.062, 8.776, 2.007], [10.7, 6.262, 6.899], [8.581, 4.784, 7.671], [4.789, 1.467, 2.863], [0.213, 9.6, 9.911], [2.008, 6.533, 9.836], [8.137, 10.346, 5.749], [6.892, 5.729, 9.082], [1.239, 0.08, 7.667], [6.822, 1.947, 1.247], [0.073, 2.033, 8.959], [9.414, 6.221, 10.554], [9.013, 4.986, 4.786], [2.647, 4.803, 1.563], [2.775, 9.644, 0.192], [2.646, 8.736, 4.712], [6.607, 8.796, 7.788], [10.51, 4.706, 9.037], [8.18, 0.789, 10.238], [9.097, 7.746, 1.984], [5.362, 10.374, 0.736], [0.23, 3.301, 3.581], [6.259, 3.191, 7.9], [1.948, 5.235, 5.111], [4.345, 7.55, 8.769], [3.823, 9.269, 2.505], [9.067, 1.64, 2.836], [2.961, 1.7, 8.558], [8.204, 7.908, 4.842], [5.064, 3.98, 3.46], [4.587, 2.532, 10.504], [2.465, 1.835, 5.498], [4.494, 10.143, 8.706], [1.405, 0.939, 0.187], [7.115, 6.538, 0.822], [7.962, 3.504, 10.254], [0.361, 5.924, 1.771], [9.858, 9.95, 3.707], [1.892, 3.428, 10.331], [0.041, 9.021, 6.26], [4.177, 4.894, 9.298], [8.201, 4.168, 2.171], [6.637, 5.985, 3.594], [4.4, 4.199, 5.817], [10.654, 1.216, 5.393], [6.554, 5.651, 6.026], [9.264, 9.938, 8.252], [1.883, 8.565, 8.212], [10.566, 3.549, 6.511], [4.275, 6.777, 4.676], [5.384, 1.422, 5.929], [7.455, 10.375, 2.845], [1.624, 0.307, 3.114], [9.842, 10.495, 1.166], [5.457, 4.768, 1.073], [8.24, 8.659, 10.437], [4.656, 7.761, 0.53], [2.289, 3.792, 7.689], [10.434, 3.071, 0.643], [5.585, 9.176, 4.453], [7.735, 2.511, 5.82], [6.982, 0.855, 7.933], [0.539, 6.945, 4.0], [4.256, 8.701, 6.548], [2.645, 2.942, 3.242]], "Si": [[8.484, 7.374, 0.552], [4.299, 8.355, 4.965], [0.685, 2.282, 10.411], [2.723, 7.227, 8.574], [4.213, 9.236, 0.955], [5.031, 8.845, 7.927], [9.084, 0.004, 2.583], [10.2, 4.847, 7.431], [6.589, 1.975, 6.81]], "Ti": [[1.332, 1.765, 4.037], [8.593, 2.756, 1.249]], "Zr": [[4.295, 2.43, 4.622], [2.641, 10.633, 9.151], [0.857, 5.244, 10.735], [1.452, 4.884, 3.226], [1.184, 2.058, 7.265], [1.202, 7.34, 5.792], [4.151, 3.334, 1.638], [6.659, 1.946, 9.876], [9.316, 3.11, 4.773], [5.306, 6.163, 10.313]]}}, "structure_relaxed_by_dft": {"cubic_cell_side_angstrom": 10.773, "positions_angstrom": {"Al": [[6.842, 5.307, 2.024], [0.904, 10.048, 0.753], [7.738, 10.061, 7.472], [8.586, 5.072, 9.513], [0.211, 9.43, 8.083], [7.311, 9.322, 4.451], [7.818, 6.263, 4.848], [2.936, 4.836, 6.509], [6.801, 4.893, 7.527], [6.064, 0.532, 2.052], [2.209, 9.401, 3.164], [5.283, 5.393, 4.661], [3.369, 3.3, 9.198], [9.93, 10.293, 5.424], [9.199, 10.143, 10.149], [10.673, 7.482, 2.49]], "O": [[2.683, 6.445, 7.162], [1.03, 8.739, 2.001], [10.7, 6.258, 6.909], [8.577, 4.784, 7.67], [4.823, 1.493, 2.869], [0.216, 9.586, 9.934], [2.041, 6.517, 9.855], [8.147, 10.334, 5.758], [6.896, 5.768, 9.062], [1.222, 0.064, 7.684], [6.834, 1.936, 1.23], [0.065, 2.057, 8.928], [9.403, 6.296, 10.52], [9.004, 4.981, 4.776], [2.64, 4.799, 1.549], [2.772, 9.65, 0.24], [2.61, 8.774, 4.758], [6.61, 8.797, 7.794], [10.507, 4.719, 9.051], [8.258, 0.877, 10.246], [9.077, 7.748, 1.991], [5.357, 10.308, 0.828], [0.26, 3.295, 3.601], [6.289, 3.203, 7.891], [1.942, 5.212, 5.128], [4.36, 7.538, 8.759], [3.778, 9.153, 2.559], [9.082, 1.658, 2.845], [2.968, 1.678, 8.531], [8.199, 7.905, 4.814], [5.01, 4.016, 3.449], [4.604, 2.507, 10.485], [2.456, 1.836, 5.466], [4.488, 10.129, 8.747], [1.401, 0.933, 0.153], [7.101, 6.56, 0.808], [7.953, 3.559, 10.269], [0.318, 5.88, 1.781], [9.884, 9.959, 3.726], [1.903, 3.416, 10.316], [0.035, 9.0, 6.281], [4.198, 4.864, 9.261], [8.207, 4.176, 2.153], [6.626, 5.984, 3.572], [4.403, 4.216, 5.82], [10.674, 1.201, 5.393], [6.547, 5.661, 6.007], [9.266, 9.945, 8.272], [1.887, 8.556, 8.238], [10.56, 3.542, 6.508], [4.258, 6.812, 4.656], [5.365, 1.448, 5.94], [7.479, 10.395, 2.866], [1.619, 0.283, 3.027], [9.861, 10.515, 1.182], [5.478, 4.745, 1.048], [8.214, 8.738, 10.474], [4.602, 7.713, 0.541], [2.273, 3.775, 7.685], [10.441, 3.06, 0.636], [5.582, 9.221, 4.458], [7.757, 2.471, 5.812], [6.98, 0.851, 7.938], [0.58, 6.939, 3.987], [4.258, 8.718, 6.547], [2.644, 2.906, 3.2]], "Si": [[8.463, 7.42, 0.545], [4.28, 8.395, 4.951], [0.684, 2.281, 10.383], [2.736, 7.218, 8.585], [4.192, 9.188, 1.009], [5.03, 8.853, 7.932], [9.107, 0.018, 2.603], [10.198, 4.836, 7.436], [6.596, 1.973, 6.807]], "Ti": [[1.342, 1.742, 3.987], [8.599, 2.757, 1.227]], "Zr": [[4.28, 2.452, 4.621], [2.625, 10.625, 9.172], [0.873, 5.232, 10.743], [1.461, 4.892, 3.226], [1.183, 2.032, 7.231], [1.211, 7.323, 5.804], [4.156, 3.329, 1.619], [6.68, 1.986, 9.852], [9.327, 3.104, 4.767], [5.303, 6.152, 10.3]]}}, "run_times": ["melt and quench on the learned potential PET-MAD-S 1.6 (with VASP's single points, to correct its pressure), 6 runs (98 to 103 atoms): 6,361 to 7,024 s each on 4 vCPUs (AMD EPYC).", "r²SCAN+rVV10 relaxation in VASP, 6 runs (98 to 103 atoms): 267 to 3,038 s each on 16 vCPUs (AMD EPYC).", "r²SCAN response to a field in VASP, 4 runs (98 to 103 atoms): 828 to 1,948 s each on 16 vCPUs (AMD EPYC, Intel Xeon).", "r²SCAN+rVV10 force constants in VASP, 4 runs (98 to 103 atoms): 411 to 2,367 s each on 16 vCPUs (AMD EPYC).", "r²SCAN+rVV10 elastic constants in VASP, 6 runs (98 to 103 atoms): 766 to 1,443 s each on 16 vCPUs (AMD EPYC).", "HSE06 levels in VASP, 4 runs (98 to 103 atoms): 190 to 411 s each on 16 vCPUs (AMD EPYC).", "r²SCAN optical spectrum in VASP, 4 runs (98 to 103 atoms): 601 to 1,019 s each on 16 vCPUs (AMD EPYC)."]}